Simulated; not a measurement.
{"series": "adsorption of a growth species, as the crystal changes (reaction: InCl(g) → InCl*; face: (111)B-2×2; cover: none)", "what_changes": "the crystal", "about": "These values are gathered from the members' own records, and the series may have further members that aren't given here. A pair of members is compared in the methods that have both. The methods disagree on it if two put it in opposite orders, each by more than any stated margin, and it's otherwise too close to tell if one is within that margin. Signs are counted likewise. A percentage is null where the mean size is within the margin. Agreement between methods doesn't show that they're right.", "quantities": [{"quantity": "the adsorption energy, in eV", "methods_and_checks": ["Plane-wave PAW DFT on slabs in the DFT code, with no zero-point terms. A learned potential proposed the structures, r²SCAN+rVV10 converged them, and any other method is a single point on those. This sort of step hasn't been checked against measurements. Where 17 of our saddles' energies from the gas were set against experiments, mostly for small molecules on silicon and metals, r²SCAN+rVV10 was off by 0.38 eV on average (70% of their mean size), and too low in 16. On the same structures the error was 0.30 eV (55%) in rev-vdW-DF2, 0.28 eV (51%) in RPBE. RPBE has no dispersion term, so can put a state that dispersion binds, as it does a large adsorbed molecule, far too high. The methods' agreement is therefore also counted without it."], "members": [{"member": "GaAs", "note": "Its own record lists a doubt. It opens a bond of the surface's as it binds.", "r²SCAN+rVV10": -0.98, "HSE06-D3(BJ)": -1.18, "rev-vdW-DF2": -0.59, "RPBE": -0.01, "ωB97M-V": -0.87}, {"member": "InAs", "r²SCAN+rVV10": -0.84, "HSE06-D3(BJ)": -1.07, "rev-vdW-DF2": -0.69, "RPBE": 0.07, "ωB97M-V": -0.8}], "agreement": {"margin": 0.03, "all methods but RPBE": {"on_each_member's_sign": {"agree": 2, "disagree": 0}, "on_each_pair's_order": {"agree": 0, "disagree": 1}}, "all methods": {"on_each_member's_sign": {"agree": 0, "disagree": 1, "too_close_to_tell": 1}, "on_each_pair's_order": {"agree": 0, "disagree": 1}}, "HSE06-D3(BJ) against r²SCAN+rVV10": {"on_each_member's_sign": {"agree": 2, "disagree": 0}, "on_each_pair's_order": {"agree": 1, "disagree": 0}, "mean_difference": -0.215, "mean_absolute_difference_as_percent_of_the_mean_size": 23.6, "mean_absolute_difference_in_changes_between_members_as_percent_of_their_mean_size": 21.4}, "rev-vdW-DF2 against r²SCAN+rVV10": {"on_each_member's_sign": {"agree": 2, "disagree": 0}, "on_each_pair's_order": {"agree": 0, "disagree": 1}, "mean_difference": 0.27, "mean_absolute_difference_as_percent_of_the_mean_size": 29.7, "mean_absolute_difference_in_changes_between_members_as_percent_of_their_mean_size": 171.4}, "ωB97M-V against r²SCAN+rVV10": {"on_each_member's_sign": {"agree": 2, "disagree": 0}, "on_each_pair's_order": {"agree": 1, "disagree": 0}, "mean_difference": 0.075, "mean_absolute_difference_as_percent_of_the_mean_size": 8.2, "mean_absolute_difference_in_changes_between_members_as_percent_of_their_mean_size": 50.0}, "RPBE against r²SCAN+rVV10": {"on_each_member's_sign": {"agree": 0, "disagree": 1, "too_close_to_tell": 1}, "on_each_pair's_order": {"agree": 1, "disagree": 0}, "mean_difference": 0.94, "mean_absolute_difference_as_percent_of_the_mean_size": 103.3, "mean_absolute_difference_in_changes_between_members_as_percent_of_their_mean_size": 42.9}}}]}